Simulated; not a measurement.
{"material": "amorphous Ga₀.₇Si₀.₃O₁.₆₅ on GaN", "family": "amorphous insulators on GaN and silicon carbide", "design": {"channel": "GaN", "host": "Ga", "guest": "Si", "share": 0.3, "nitrogen": 0}, "what": "one cell of amorphous Ga₀.₇Si₀.₃O₁.₆₅", "formula": "Ga32O76Si14", "method": "Quenched from the melt with the learned potential PET-MAD, which also gave the vibrations, and relaxed with its cell in r²SCAN (our DFT code). The gap with vibrations is from one snapshot, so its difference from the gap at rest is noisy. A gap is at Γ. It passes over one filled level for every 20 anions, and up to as many empty ones that are spread over fewer than ten atoms. The optical permittivity is from r²SCAN in VASP.", "check_against_measurements": {"summary": "Barriers for holes were compared with 18 photoemission values from three groups, mostly of simple oxides on GaN. A change of insulator within one group's values was 0.63 eV off, against 1.03 eV for predicting no change, but among the metal oxides alone it was hardly better than predicting no change. Barriers for electrons failed the same check (1.6 eV off, no better than no change), and oxynitrides, the interface's own dipole and the other properties are unchecked.", "properties": {"barrier for holes": {"bar": "missed, with an error in a change of 0.63 eV, where 0.5 was allowed and predicting no change gives 1.03", "least_change_taken_as_resolved": "0.65 eV"}}, "failed": {"barrier for electrons": "an error in a change of 1.63 eV, against a bar of 0.50 and 1.60 for predicting no change"}}, "known_limit": "Against 12 measured cases on GaN and SiC, ten of this method's conduction edges were within about 0.8 eV, as often high as low. MgO's was about 3 eV too low, and that of an oxide of Al and Ti 1.5 eV too high. So a change in the barrier for electrons between insulators was no better than predicting none.", "caveats": ["By our own rule, a cell is partly crystallised if its cations' strongest Bragg peak is over half a perfect crystal's. Glassy ones have 0.15 to 0.4 of it, and some lie between.", "The hybrid's gaps of these glasses can miss those of real films by about 2 eV either way. Silica's is 9.9 eV against a measured 8.9 (Afanas'ev and Stesmans, 2000), and MgO's barriers on GaN are 2.3 eV for holes and 0.1 for electrons, against a measured 1.2 and 2.8 (Supardan and colleagues, 2019)."], "quench_ps": 14.4, "partly_crystallised": false, "density_g_cm3": 3.712, "optical_permittivity_zz": 2.72, "gap_ev": {"r2scan": 3.21, "hse06": 4.383, "dielectric_dependent_pbe0": 6.329, "dielectric_dependent_pbe0_with_vibrations": 6.211}, "cations": {"Ga": {"anions_around": 4.219, "median_bond_angstrom": 1.869}, "Si": {"anions_around": 4.0, "median_bond_angstrom": 1.619}}, "largest_force_left_ev_angstrom": 0.019, "structure_from_learned_potential": {"lattice_angstrom": [[11.997, 0.0, 0.0], [0.0, 11.997, 0.0], [0.0, 0.0, 11.997]], "sites_fractional": [["Ga", 0.1511, 0.9737, 0.9352], ["O", 0.8373, 0.5585, 0.4792], ["O", 0.7942, 0.3619, 0.8395], ["O", 0.6469, 0.6166, 0.3952], ["Si", 0.4887, 0.48, 0.9267], ["Ga", 0.4548, 0.915, 0.5124], ["O", 0.1354, 0.8225, 0.9649], ["Si", 0.9189, 0.5984, 0.3634], ["Ga", 0.1009, 0.4763, 0.0184], ["Ga", 0.9958, 0.082, 0.7304], ["Si", 0.6997, 0.8888, 0.2065], ["O", 0.1582, 0.0324, 0.2744], ["O", 0.4279, 0.0485, 0.4472], ["O", 0.0167, 0.0838, 0.4414], ["O", 0.0545, 0.0398, 0.0317], ["Ga", 0.6486, 0.0818, 0.9277], ["Ga", 0.084, 0.4517, 0.5048], ["O", 0.3696, 0.4487, 0.8701], ["Ga", 0.5327, 0.5322, 0.678], ["Si", 0.3237, 0.8486, 0.7552], ["O", 0.7401, 0.8261, 0.0945], ["Si", 0.765, 0.6829, 0.8288], ["O", 0.3432, 0.8546, 0.2361], ["O", 0.4554, 0.6704, 0.2274], ["O", 0.245, 0.1664, 0.4458], ["O", 0.5755, 0.9075, 0.5989], ["O", 0.8485, 0.9357, 0.4801], ["O", 0.6644, 0.1937, 0.0359], ["O", 0.0208, 0.951, 0.8003], ["O", 0.6678, 0.7241, 0.7529], ["O", 0.8831, 0.3448, 0.2844], ["O", 0.6515, 0.5016, 0.5902], ["O", 0.4605, 0.5664, 0.0228], ["Ga", 0.8969, 0.6262, 0.6144], ["O", 0.8464, 0.7917, 0.8651], ["O", 0.9458, 0.5041, 0.9979], ["O", 0.3391, 0.8507, 0.6209], ["O", 0.2557, 0.4993, 0.1789], ["O", 0.8594, 0.5788, 0.2468], ["Ga", 0.3667, 0.4182, 0.4874], ["Si", 0.4553, 0.8019, 0.1821], ["O", 0.6889, 0.2615, 0.2411], ["O", 0.6431, 0.9279, 0.8969], ["Si", 0.1641, 0.7125, 0.8984], ["Ga", 0.505, 0.6528, 0.3725], ["Ga", 0.2691, 0.9683, 0.1816], ["O", 0.2696, 0.7352, 0.8089], ["Ga", 0.358, 0.6926, 0.5478], ["Ga", 0.2494, 0.1035, 0.7313], ["Si", 0.7706, 0.2977, 0.3465], ["O", 0.787, 0.1948, 0.4289], ["O", 0.492, 0.0558, 0.9704], ["O", 0.7211, 0.0213, 0.2012], ["O", 0.9452, 0.1808, 0.838], ["Ga", 0.1444, 0.6184, 0.6797], ["O", 0.8692, 0.127, 0.6467], ["O", 0.1197, 0.1122, 0.6467], ["Ga", 0.86, 0.0839, 0.4961], ["Ga", 0.3723, 0.1177, 0.0424], ["O", 0.5673, 0.8612, 0.2308], ["O", 0.0397, 0.4255, 0.1601], ["O", 0.7072, 0.4012, 0.4037], ["O", 0.4379, 0.7761, 0.4417], ["Ga", 0.8797, 0.4699, 0.1425], ["Ga", 0.2403, 0.1712, 0.2892], ["O", 0.9784, 0.9097, 0.306], ["Ga", 0.7638, 0.154, 0.1473], ["Ga", 0.4034, 0.5313, 0.1586], ["O", 0.1378, 0.2792, 0.2665], ["O", 0.8099, 0.0377, 0.9672], ["O", 0.3992, 0.4364, 0.649], ["O", 0.2009, 0.4898, 0.7326], ["Si", 0.2227, 0.2612, 0.906], ["O", 0.8441, 0.5917, 0.7575], ["Si", 0.3104, 0.4204, 0.7541], ["O", 0.4508, 0.8549, 0.8064], ["Ga", 0.9915, 0.2663, 0.2018], ["Ga", 0.1062, 0.1893, 0.5141], ["O", 0.5026, 0.4374, 0.2279], ["Si", 0.6997, 0.5187, 0.4676], ["O", 0.9541, 0.1207, 0.2418], ["O", 0.2142, 0.6604, 0.5564], ["O", 0.4165, 0.5586, 0.4571], ["Ga", 0.8406, 0.4974, 0.8917], ["O", 0.0249, 0.545, 0.6103], ["Ga", 0.4984, 0.9014, 0.9457], ["Ga", 0.9422, 0.1196, 0.9819], ["O", 0.7438, 0.6084, 0.9367], ["Ga", 0.8131, 0.2185, 0.7665], ["O", 0.1805, 0.1353, 0.8684], ["Ga", 0.7785, 0.8883, 0.9664], ["O", 0.9317, 0.7274, 0.4012], ["O", 0.7467, 0.4157, 0.0775], ["O", 0.1291, 0.3443, 0.9494], ["O", 0.891, 0.2295, 0.0799], ["Ga", 0.6857, 0.3149, 0.9406], ["O", 0.3228, 0.2487, 0.9943], ["O", 0.5517, 0.3728, 0.9902], ["Ga", 0.9676, 0.8148, 0.7634], ["O", 0.4241, 0.2779, 0.4735], ["O", 0.5688, 0.5053, 0.8213], ["O", 0.2693, 0.2914, 0.7773], ["O", 0.2203, 0.4263, 0.4306], ["Si", 0.3738, 0.1568, 0.506], ["O", 0.6733, 0.1908, 0.8196], ["O", 0.0684, 0.6961, 0.7955], ["O", 0.0352, 0.5252, 0.3726], ["Ga", 0.5547, 0.7988, 0.6959], ["O", 0.7664, 0.8327, 0.3091], ["O", 0.0322, 0.3145, 0.5329], ["Ga", 0.1582, 0.4422, 0.2779], ["O", 0.9155, 0.7726, 0.631], ["O", 0.4535, 0.8069, 0.0489], ["O", 0.2794, 0.9917, 0.0316], ["Si", 0.8784, 0.8517, 0.3795], ["O", 0.3603, 0.1311, 0.6368], ["Si", 0.0255, 0.0337, 0.3114], ["Ga", 0.6155, 0.3811, 0.1523], ["O", 0.2551, 0.9579, 0.7963], ["O", 0.4702, 0.6705, 0.6557], ["O", 0.3478, 0.1131, 0.2], ["O", 0.172, 0.6002, 0.9684]]}, "structure_after_r2scan": {"lattice_angstrom": [[12.297, 0.062, 0.514], [0.062, 11.593, 0.04], [0.514, 0.04, 12.074]], "sites_fractional": [["Ga", 0.1534, 0.9768, 0.9454], ["O", 0.8328, 0.5216, 0.4702], ["O", 0.7835, 0.3729, 0.836], ["O", 0.6517, 0.6151, 0.4079], ["Si", 0.4611, 0.4663, 0.9122], ["Ga", 0.4721, 0.9177, 0.5105], ["O", 0.131, 0.8221, 0.9739], ["Si", 0.9145, 0.5818, 0.3735], ["Ga", 0.083, 0.4751, 0.0157], ["Ga", 0.9989, 0.0824, 0.7379], ["Si", 0.7078, 0.8726, 0.2079], ["O", 0.1614, 0.0176, 0.2785], ["O", 0.4369, 0.0476, 0.4394], ["O", 0.0181, 0.0742, 0.45], ["O", 0.0712, 0.0647, 0.0459], ["Ga", 0.617, 0.1239, 0.9361], ["Ga", 0.0763, 0.4538, 0.5139], ["O", 0.3484, 0.4757, 0.8532], ["Ga", 0.5176, 0.5202, 0.6529], ["Si", 0.3314, 0.8497, 0.7615], ["O", 0.7508, 0.8155, 0.0905], ["Si", 0.7558, 0.7029, 0.8092], ["O", 0.3592, 0.8432, 0.2301], ["O", 0.4745, 0.6513, 0.2229], ["O", 0.2461, 0.1571, 0.4428], ["O", 0.5872, 0.903, 0.5909], ["O", 0.8336, 0.9325, 0.4853], ["O", 0.6652, 0.2078, 0.0476], ["O", 0.0201, 0.9642, 0.8331], ["O", 0.6377, 0.7636, 0.8106], ["O", 0.8835, 0.3476, 0.2868], ["O", 0.644, 0.4707, 0.5869], ["O", 0.4539, 0.5486, 0.0154], ["Ga", 0.9181, 0.6921, 0.5924], ["O", 0.8401, 0.8051, 0.8558], ["O", 0.9351, 0.507, 0.0144], ["O", 0.3546, 0.8541, 0.6271], ["O", 0.2771, 0.4913, 0.2047], ["O", 0.8765, 0.5918, 0.2523], ["Ga", 0.3548, 0.4233, 0.4783], ["Si", 0.4744, 0.7889, 0.1785], ["O", 0.7099, 0.2378, 0.2433], ["O", 0.6547, 0.9683, 0.9166], ["Si", 0.1663, 0.7099, 0.9051], ["Ga", 0.5195, 0.6534, 0.3678], ["Ga", 0.2779, 0.9549, 0.181], ["O", 0.2767, 0.7331, 0.8178], ["Ga", 0.3668, 0.6993, 0.5495], ["Ga", 0.2451, 0.1001, 0.7251], ["Si", 0.7717, 0.2865, 0.3472], ["O", 0.7953, 0.1964, 0.4427], ["O", 0.4766, 0.0691, 0.9573], ["O", 0.7178, 0.0096, 0.207], ["O", 0.9459, 0.1919, 0.8419], ["Ga", 0.1344, 0.6286, 0.6751], ["O", 0.8746, 0.1205, 0.6606], ["O", 0.1217, 0.1053, 0.6467], ["Ga", 0.8637, 0.0824, 0.5104], ["Ga", 0.3551, 0.1234, 0.0371], ["O", 0.5797, 0.8353, 0.2396], ["O", 0.0497, 0.424, 0.1635], ["O", 0.6908, 0.3902, 0.3889], ["O", 0.4496, 0.7801, 0.4379], ["Ga", 0.8812, 0.4653, 0.1641], ["Ga", 0.2368, 0.1648, 0.2894], ["O", 0.9818, 0.8942, 0.3179], ["Ga", 0.774, 0.1335, 0.1312], ["Ga", 0.4193, 0.5086, 0.1611], ["O", 0.1316, 0.2731, 0.2798], ["O", 0.8335, 0.0469, 0.9992], ["O", 0.3865, 0.4358, 0.639], ["O", 0.1833, 0.4876, 0.7198], ["Si", 0.2087, 0.2622, 0.9035], ["O", 0.7975, 0.6695, 0.6837], ["Si", 0.2943, 0.428, 0.7458], ["O", 0.4517, 0.8675, 0.8073], ["Ga", 0.9969, 0.2594, 0.2058], ["Ga", 0.1061, 0.1835, 0.5148], ["O", 0.5084, 0.3936, 0.2018], ["Si", 0.7001, 0.5027, 0.4654], ["O", 0.9603, 0.1119, 0.2544], ["O", 0.2259, 0.6707, 0.5618], ["O", 0.4262, 0.559, 0.4588], ["Ga", 0.8097, 0.4764, 0.9518], ["O", 0.017, 0.5702, 0.6045], ["Ga", 0.5157, 0.9055, 0.9353], ["Ga", 0.9615, 0.1329, 0.9852], ["O", 0.7484, 0.6004, 0.8968], ["Ga", 0.8187, 0.2221, 0.7792], ["O", 0.1739, 0.1346, 0.8639], ["Ga", 0.7798, 0.9045, 0.9707], ["O", 0.9108, 0.7164, 0.4336], ["O", 0.7479, 0.436, 0.095], ["O", 0.1079, 0.3437, 0.9382], ["O", 0.902, 0.2373, 0.0901], ["Ga", 0.6343, 0.3555, 0.8323], ["O", 0.2936, 0.2552, 0.9974], ["O", 0.5187, 0.3406, 0.9389], ["Ga", 0.9824, 0.8236, 0.7863], ["O", 0.4162, 0.2817, 0.4571], ["O", 0.5534, 0.489, 0.7992], ["O", 0.2699, 0.2942, 0.7791], ["O", 0.2135, 0.4283, 0.4378], ["Si", 0.3719, 0.1564, 0.4949], ["O", 0.6676, 0.1982, 0.8009], ["O", 0.0741, 0.6954, 0.8099], ["O", 0.0357, 0.5208, 0.3767], ["Ga", 0.5594, 0.7978, 0.6961], ["O", 0.7762, 0.8195, 0.3069], ["O", 0.0299, 0.3108, 0.5469], ["Ga", 0.1574, 0.4399, 0.28], ["O", 0.9913, 0.814, 0.6382], ["O", 0.4886, 0.8077, 0.0472], ["O", 0.2805, 0.9827, 0.0313], ["Si", 0.8702, 0.8475, 0.385], ["O", 0.3554, 0.1348, 0.627], ["Si", 0.0299, 0.0225, 0.3195], ["Ga", 0.6339, 0.336, 0.1448], ["O", 0.2518, 0.9563, 0.7976], ["O", 0.4776, 0.6708, 0.6528], ["O", 0.3445, 0.1089, 0.1934], ["O", 0.1696, 0.5945, 0.9764]]}, "run_times": ["r²SCAN and HSE06 on the channel's crystal in our DFT code (4 atoms): 11 s on 16 vCPUs (Intel Xeon).", "melt, quench and vibrations of the glass with PET-MAD, 6 runs (122 atoms): 1,129 to 1,487 s each on 4 vCPUs (Intel Xeon).", "r²SCAN relaxation of the glass in our DFT code, 6 runs (122 atoms): 143 to 1,063 s each on 16 vCPUs (AMD EPYC, Intel Xeon).", "levels of the glass in our DFT code, once with HSE06 and twice with dielectric-dependent PBE0, 6 runs (122 atoms): 358 to 1,308 s each on 16 vCPUs (AMD EPYC, Intel Xeon).", "melt and quench of the insulator on the channel with PET-MAD, 10 runs (304 atoms): 1,395 to 2,077 s each on 16 vCPUs (AMD EPYC).", "r²SCAN relaxation of the stack in our DFT code, 10 runs (394 atoms): 307 to 1,203 s each on 16 vCPUs (AMD EPYC, Intel Xeon)."]}